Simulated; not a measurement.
{"formula": "Cs3InP2", "space_group": "P-1", "property": "surface energy and band edges", "of": {"face": "(1 1 0)", "termination": "Cs, with Cs at 0.25 Å and 2 Cs at 0.52 Å beneath it as cut"}, "method": {"name": "r²SCAN+rVV10 on a slab, with HSE06 for the band edges that are marked so", "program": "dft", "known_error": "In our tests on ten faces, ionisation energies were on average 0.4 eV off in HSE06 and 0.8 in r²SCAN, and up to 1.1 and 1.7 too low (MgO), and seven faces' affinities 0.3 and 0.4 eV off on average, and up to 0.9 and 1.2; the surface energy is untested."}, "notes": ["The band edges are the crystal's own, and leave out the face's states in the gap.", "The cut breaks 11.5 Cs–P (3.46 to 4.09 Å) bonds per nm², for the two new faces together.", "The slab is bare and stoichiometric. A learned potential (PET-OMat) chose its cut and starting positions, from which r²SCAN+rVV10 relaxed it, with its middle held. A reconstruction may have been missed."], "caution": "Some of these results are doubtful; see the notes after them.", "structure": {"cell": {"a": 9.591, "b": 12.799, "c": 15.792, "alpha": 81.33, "beta": 81.81, "gamma": 70.79}, "sites": [["Cs", "2i", 0.0179, 0.1354, 0.4597], ["Cs", "2i", 0.0368, 0.1495, 0.9099], ["Cs", "2i", 0.0816, 0.5172, 0.1914], ["Cs", "2i", 0.1, 0.168, 0.1848], ["Cs", "2i", 0.2404, 0.2758, 0.6441], ["Cs", "2i", 0.2532, 0.8331, 0.265], ["Cs", "2i", 0.2674, 0.8165, 0.885], ["Cs", "2i", 0.2892, 0.5449, 0.7551], ["Cs", "2i", 0.3531, 0.2649, 0.3257], ["Cs", "2i", 0.3878, 0.6662, 0.5178], ["Cs", "2i", 0.4256, 0.5996, 0.0852], ["Cs", "2i", 0.4584, 0.0156, 0.7985], ["In", "2i", 0.1385, 0.5257, 0.4375], ["In", "2i", 0.1679, 0.3958, 0.9874], ["In", "2i", 0.3621, 0.9891, 0.5734], ["In", "2i", 0.4199, 0.1459, 0.9906], ["P", "2i", 0.037, 0.5797, 0.588], ["P", "2i", 0.103, 0.613, 0.9618], ["P", "2i", 0.1523, 0.9892, 0.6806], ["P", "2i", 0.3061, 0.2837, 0.8573], ["P", "2i", 0.3041, 0.9788, 0.0396], ["P", "2i", 0.3499, 0.5448, 0.3398], ["P", "2i", 0.3643, 0.2956, 0.0994], ["P", "2i", 0.4053, 0.9521, 0.417]], "relaxed_in": "r²SCAN+rVV10", "starting_structure": "a calculated one from the Materials Project", "slab": {"atoms": 144, "thickness_A": 25.9, "surface_cell": {"a": 13.23, "b": 15.79, "gamma": 87.6}}}, "values": {"surface_energy_J_per_m2": 0.26, "ionisation_energy_eV": 1.84, "electron_affinity_eV": 0.76, "ionisation_energy_hse06_eV": 2.0, "electron_affinity_hse06_eV": 0.61, "gap_at_face_eV": 0.67, "empty_surface_states_below_conduction_bottom_eV": 0.4, "tensile_surface_stress_averaged_over_directions_N_per_m": 0.4, "outer_atoms_move_out_from_slab_middle_A": {"Cs": -0.14}}, "ground_state": {"method": "r²SCAN+rVV10", "program": "dft", "energy_above_hull_meV_per_atom": 0, "magnetic_order": "none"}, "notes_on_the_results": {"notes": ["Relaxing moves Cs atoms by up to 2.1 Å, so the values are of a face that has rearranged, and may no longer end as it was cut.", "The lowest of the face's empty states lies only 1.17 eV under the vacuum level, and so may reach well outside the face.", "Another cut of this face, which the learned potential puts about as low or lower, wasn't calculated to the end or failed a check.", "The remaining notes are on the crystal's structure and ground state.", "At its size, the gap in r²SCAN+rVV10 is typically 20 to 40% too narrow, by our tests, and can be under half the real one."]}, "run_times": {"this_property": ["The learned potential PET-OMat, first guess at the structure, which DFT may not use (48 atoms): 16 s on 4 vCPUs (AMD EPYC).", "The learned potential PET-OMat, screening and relaxations of candidate slabs, 3 runs (at most 128 atoms): from 2.9 min (1 face) to 17 min (15 faces) on 16 vCPUs, summing to 23 min.", "r²SCAN+rVV10 relaxation in a fixed cell, 6 runs (cell with vacuum): from 79 s (96 atoms, 2 k-points, 9 steps) to 9.3 min (96 atoms, 4 k-points, 15 steps) on 16 vCPUs, summing to 24 min.", "r²SCAN+rVV10 single point, 16 runs: from 18 s (48 atoms, 4 k-points, cell with vacuum) to 9.2 min (192 atoms, 4 k-points, cell with vacuum) on 16 vCPUs, summing to 37 min.", "r²SCAN+rVV10 single point (192 atoms, 15 k-points, cell with vacuum): 15 min on 32 vCPUs (Intel Xeon).", "r²SCAN+rVV10 single point with band energies, 4 runs: from 8 s (48 atoms, 6 k-points, bands at 1 k-point) to 12 min (144 atoms, 6 k-points, bands at 14 k-points, cell with vacuum) on 16 vCPUs, summing to 15 min.", "HSE06 single point with band energies (48 atoms, 4 k-points, bands at 4 k-points): 84 s on 32 vCPUs (Intel Xeon).", "HSE06 single point, 2 runs (4 k-points, cell with vacuum): 1.9 min (48 atoms) and 19 min (96 atoms) on 16 vCPUs.", "Together these used 41 vCPU-hours.", "These runs were for 5 cuts of its faces together."]}}